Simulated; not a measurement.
{"formula": "CsPbBr3", "space_group": "Pnma", "property": "the elastic constants, and the bulk, shear and Young's moduli", "method": {"name": "small strains, starting from the crystal as relaxed in vdW-DF2", "program": "VASP 6.6.1", "run_in": "vdW-DF2", "as_run": ["VASP strained the relaxed crystal, in vdW-DF2."], "by_quantity": ["bulk modulus: vdW-DF2, Hill's mean"], "in_general": "The cell is strained slightly along each independent direction, its atoms are relaxed, and the elastic constants are read from the stresses, in the ground state's own method and magnetic order. The moduli are Hill's means for a dense polycrystal at 0 K. They say how a perfect crystal gives at first, and nothing of when it yields or breaks. Our DFT code, VASP or ABINIT gives the forces and stresses, and our own scripts fit the constants to them. Outside our DFT code they also relax the atoms, and they correct VASP's stress for its cutoff."}, "notes": ["VASP strained the relaxed crystal, in vdW-DF2."], "structure": {"cell": {"a": 8.742, "b": 12.06, "c": 8.193}, "sites": [["Cs", "4c", 0.0751, 0.25, 0.4745], ["Pb", "4a", 0, 0, 0], ["Br", "4c", 0.4881, 0.25, 0.5844], ["Br", "8d", 0.1958, 0.5423, 0.6885]], "relaxed_in": "vdW-DF2", "starting_structure": "a measured one from the Crystallography Open Database"}, "values": {"bulk_modulus_in_GPa": 17, "shear_modulus_in_GPa": 6, "Young's_modulus_in_GPa": 16}, "notes_on_the_results": {"notes": ["Elastic constants in GPa (atoms relaxed under strains of about 1%, x along a and y in the plane of a and b): C₁₁ = 27.5, C₁₂ = 12.4, C₁₃ = 15.8, C₂₂ = 31.8, C₂₃ = 13.1, C₃₃ = 17.0, C₄₄ = 5.2, C₅₅ = 9.6, C₆₆ = 6.8.", "A polycrystal, by Hill's mean: bulk modulus 16.9 GPa, shear modulus 5.9 GPa, Young's modulus 15.9 GPa, Poisson's ratio 0.34."]}, "run_times": {"this_calculation": ["The learned potential PET-OMat, finite-difference Hessian to precondition DFT's relaxation, 7 runs (20 atoms): 9 to 11 s each on 4 vCPUs (AMD EPYC), summing to 73 s.", "VASP, vdW-DF2 relaxation in a fixed cell for the elastic constants, 7 runs (20 atoms, 24 k-points): from 7.6 min (2 steps) to 13 min (3 steps) on 32 vCPUs, summing to 65 min.", "Together these used 35 vCPU-hours."]}}